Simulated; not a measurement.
{"material": "VPt on AlN(000-1)", "family": "contacts to nitride semiconductors", "design": {"semiconductor": "AlN", "face": "(000-1)", "contact": "VPt"}, "name": "VPt on AlN(000-1)", "semiconductor": "AlN", "semiconductor_face": "(000-1)", "contact": "VPt", "contact_structure": "relaxed from COD 1538690", "contact_space_group": "P4/mmm", "spin": "none, so any magnetic order is left out", "terminating_element": null, "segregated_element": null, "method": "Periodic cells of alternating semiconductor and contact, each with two interfaces and its own orientation of the contact, which takes the strain. The learned potential PET-MAD chose each cell's endings and arrangement. Our DFT code then relaxed all but the semiconductor's middle in r²SCAN (PAW, 480 eV). A barrier joins r²SCAN's Fermi level to the bulk's HSE06 band edges through the electrostatic potential in that middle, with spin–orbit coupling in the valence edge. It is the named face's, and the interface energy is the mean of that face's and the opposite one's. The interface energy is against the bulk semiconductor and the strained contact, whose strain energy is the learned potential's, at the chemical potentials given, which are in the middle of any range that is left free, and against the pure element for any added atoms. That with no reservoir has each cell at the potentials that favour it least, of those that the two crystals allow. A relaxation has settled once its forces are under 0.12 eV/Å and the next step promises under 0.03 eV, or once they are under 0.35 eV/Å and two steps have gained under 0.03 eV.", "check_against_measurements": {"summary": "This method failed its comparison with measurements on such contacts. Against published electron barriers of 13 contacts on GaN and AlN, it was 1.16 eV off (root mean square), though studies of n-type and p-type layers differ by more than that among themselves. Within one study, the difference between two contacts was 1.00 eV off, which is worse than the 0.42 eV of predicting none. AlGaN₂, BN, most compounds and interface energies are unchecked. That comparison came before the search was made to favour stoichiometric faces, and a rerun of most of its cases was still worse than predicting none. The calculated gaps of GaN and AlN are 3.15 and 5.61 eV, against a measured 3.43 (Liu et al., MRS Proceedings) and 6.02 (Physical Review B 82, 075208, 2010). So these values are this method's, and aren't known to be a real contact's.", "properties": {}}, "notes": ["on this polar face the barrier is rough, as the potential's slope in the semiconductor's middle is followed in a straight line to the face", "every interface is clean and at 0 K; the search lets the outer 3 to 4 Å of each crystal mix, which for a reactive metal can take up most or all of the contact, as that may be only 11 Å thick", "the search is short and can miss the lowest arrangement, and the barriers have no image lowering or band bending", "the k-mesh is shifted to leave out the zone's centre, so states at a band's very edge aren't sampled; a negative barrier means that the Fermi level lies in the band, and its size is rough", "VASP supplied the band edges' small steps from the k-mesh to the true extrema, and the spin–orbit shift", "in choosing the cells, any more or less N than a stoichiometric face has was priced at whichever end of the semiconductor's range of chemical potentials favours it least", "the search could add or remove outer atoms, so the element that meets the contact needn't be the one that usually ends this face"], "electron_barrier_eV": 2.17, "hole_barrier_eV": 3.44, "hse06_band_gap_eV": 5.61, "interface_energy_J_per_m2": 2.07, "interface_energy_with_no_reservoir_J_per_m2": 2.21, "values_are": "means over the cells", "cells_without_a_result": 0, "barrier_standard_error_eV": 0.14, "barrier_standard_error_is": "from the 0.27 eV by which such a contact's cells usually scatter", "chemical_potentials_against_the_elements_eV": {"Al": -1.63, "N": -1.63, "V": -0.62, "Pt": -0.62}, "cells": [{"contact_face": "(001)", "contact_strains_percent": [1.2, 0.2], "area_angstrom2": 58.5, "formula": "Al63N63Pt32V31", "electron_barrier_eV": 1.94, "hole_barrier_eV": 3.67, "interface_energy_J_per_m2": 1.99, "rough_electron_barrier_at_the_opposite_face_eV": 3.07, "k_mesh": [6, 4, 1], "largest_force_eV_per_angstrom": 0.068, "relaxation_settled": true, "thickest_mixed_layer_angstrom": 0.0, "contact_atoms": 63, "contact_atoms_over_3.6_angstrom_from_the_semiconductors": 48, "structure_from_the_learned_potential": {"lattice_angstrom": [[4.659, 2.69, 0.0], [-7.765, 8.069, 0.0], [4.305, -3.739, 38.158]], "species": ["V", "V", "V", "V", "V", "V", "V", "V", "Pt", "Pt", "Pt", "Pt", "Pt", "Pt", "Pt", "Pt", "Al", "Al", "Al", "Al", "Al", "Al", "Al", "N", "N", "N", "N", "N", "N", "N", "Al", "Al", "Al", "Al", "Al", "Al", "Al", "N", "N", "N", "N", "N", "N", "N", "Al", "Al", "Al", "Al", "Al", "Al", "Al", "N", "N", "N", "N", "N", "N", "N", "Al", "Al", "Al", "Al", "Al", "Al", "Al", "N", "N", "N", "N", "N", "N", "N", "Al", "Al", "Al", "Al", "Al", "Al", "Al", "N", "N", "N", "N", "N", "N", "N", "Al", "Al", "Al", "Al", "Al", "Al", "Al", "N", "N", "N", "N", "N", "N", "N", "Al", "Al", "Al", "Al", "Al", "Al", "Al", "N", "N", "N", "N", "N", "N", "N", "Al", "Al", "Al", "Al", "Al", "Al", "Al", "N", "N", "N", "N", "N", "N", "N", "Al", "Al", "Al", "Al", "Al", "Al", "Al", "N", "N", "N", "N", "N", "N", "N", "V", "V", "V", "V", "V", "V", "V", "Pt", "Pt", "Pt", "Pt", "Pt", "Pt", "Pt", "Pt", "V", "V", "V", "V", "V", "V", "V", "V", "Pt", "Pt", "Pt", "Pt", "Pt", "Pt", "Pt", "Pt", "V", "V", "V", "V", "V", "V", "V", "V", "Pt", "Pt", "Pt", "Pt", "Pt", "Pt", "Pt", "Pt"], "cartesian_positions_angstrom": [[-0.093, 5.328, -14.44], [1.261, 2.986, -14.441], [-1.441, 7.667, -14.441], [-5.146, 8.711, -14.433], [-2.794, 10.017, -14.431], [-3.782, 6.352, -14.41], [-1.049, 1.617, -14.409], [-2.417, 3.986, -14.395], [-5.65, 6.835, -12.589], [3.092, 2.449, -12.585], [0.757, 1.117, -12.575], [-3.313, 8.167, -12.573], [-0.6, 3.467, -12.565], [-1.956, 5.817, -12.563], [1.728, 4.804, -12.58], [0.365, 7.166, -12.58], [0.017, 5.388, -10.364], [1.56, 2.698, -10.338], [-1.541, 8.07, -10.338], [-4.665, 8.064, -10.286], [4.652, 2.686, -10.286], [-1.574, 2.678, -10.258], [-3.126, 5.367, -10.258], [0.005, 3.591, -9.699], [-1.545, 6.276, -9.699], [1.556, 0.902, -9.68], [-3.099, 8.965, -9.681], [-4.662, 6.276, -9.658], [3.105, 3.582, -9.658], [-3.111, 3.583, -9.649], [0.002, 3.591, -7.76], [-1.549, 6.276, -7.76], [1.553, 0.902, -7.75], [-3.102, 8.963, -7.75], [-4.662, 6.277, -7.741], [3.105, 3.584, -7.741], [-3.111, 3.584, -7.737], [-4.659, 8.073, -7.179], [-7.761, 8.066, -7.18], [-1.549, 2.691, -7.18], [-3.103, 5.382, -7.18], [-1.553, 8.064, -7.177], [-0.004, 5.377, -7.175], [1.549, 2.692, -7.177], [-4.658, 8.071, -5.267], [-3.104, 5.381, -5.267], [-1.553, 8.067, -5.265], [-1.55, 2.69, -5.267], [-0.001, 5.378, -5.264], [0.002, -0.001, -5.267], [1.551, 2.69, -5.266], [1.553, 0.896, -4.685], [-4.659, 6.276, -4.687], [-3.106, 8.965, -4.685], [-3.106, 3.586, -4.688], [-1.553, 6.275, -4.683], [3.106, 3.585, -4.687], [-0.0, 3.586, -4.683], [1.553, 0.897, -2.781], [-4.659, 6.276, -2.781], [-3.106, 8.966, -2.781], [-3.106, 3.586, -2.781], [-1.553, 6.276, -2.781], [3.106, 3.586, -2.781], [0.0, 3.586, -2.781], [-4.659, 8.069, -2.193], [-3.106, 5.38, -2.193], [-1.553, 8.069, -2.193], [-1.553, 2.69, -2.193], [0.0, 5.38, -2.193], [0.0, 0.0, -2.193], [1.553, 2.69, -2.193], [-4.659, 8.069, -0.294], [-3.106, 5.38, -0.294], [-1.553, 8.069, -0.294], [-1.553, 2.69, -0.294], [0.0, 5.38, -0.294], [0.0, 0.0, -0.294], [1.553, 2.69, -0.294], [1.553, 0.897, 0.294], [-4.659, 6.276, 0.294], [-3.106, 8.966, 0.294], [-3.106, 3.586, 0.294], [-1.553, 6.276, 0.294], [3.106, 3.586, 0.294], [0.0, 3.586, 0.294], [1.553, 0.897, 2.193], [-4.659, 6.276, 2.193], [-3.106, 8.966, 2.193], [-3.106, 3.586, 2.193], [-1.553, 6.276, 2.193], [3.106, 3.586, 2.193], [0.0, 3.586, 2.193], [-4.659, 8.069, 2.781], [-3.106, 5.38, 2.781], [-1.553, 8.069, 2.781], [-1.553, 2.69, 2.781], [0.0, 5.38, 2.781], [0.0, 0.0, 2.781], [1.553, 2.69, 2.781], [-4.657, 8.066, 4.665], [-3.102, 5.376, 4.674], [-1.548, 8.064, 4.67], [-1.556, 2.695, 4.672], [-0.001, 5.382, 4.671], [0.0, 0.002, 4.665], [1.552, 2.693, 4.67], [1.556, 0.896, 5.271], [-4.654, 6.271, 5.282], [-3.102, 8.962, 5.267], [-3.113, 3.584, 5.3], [-1.552, 6.272, 5.3], [3.106, 3.593, 5.276], [-0.004, 3.593, 5.285], [-3.103, 8.964, 7.139], [-6.206, 8.961, 7.148], [3.105, 3.598, 7.156], [-4.65, 6.268, 7.162], [-0.006, 3.599, 7.167], [-1.55, 6.268, 7.191], [-3.118, 3.584, 7.191], [1.548, 2.69, 7.749], [-3.107, 10.754, 7.749], [-4.645, 8.063, 7.762], [-1.555, 8.075, 7.78], [-1.553, 2.704, 7.792], [-3.105, 5.374, 7.814], [-0.005, 5.374, 7.855], [1.564, 2.677, 9.608], [-0.004, 0.006, 9.619], [-4.63, 8.048, 9.631], [-1.555, 8.101, 9.644], [-1.544, 2.712, 9.671], [-3.1, 5.378, 9.706], [-0.01, 5.365, 9.763], [3.09, 3.596, 10.163], [-6.187, 8.942, 10.16], [-4.667, 6.276, 10.264], [-3.122, 8.977, 10.285], [-1.57, 6.325, 10.307], [-3.101, 3.578, 10.32], [0.034, 3.536, 10.337], [-6.385, 8.661, 12.053], [3.296, 3.715, 12.07], [-2.138, 6.772, 12.144], [-3.421, 9.572, 12.148], [0.301, 2.82, 12.165], [-4.408, 5.976, 12.174], [-3.13, 3.848, 12.243], [2.367, 2.104, 13.959], [-1.697, 9.153, 13.965], [1.032, 4.478, 14.003], [-4.034, 7.809, 13.991], [-0.346, 6.787, 14.014], [-1.324, 3.13, 14.044], [-2.661, 5.449, 14.234], [0.042, 0.761, 14.28], [-3.558, 9.64, 15.991], [2.811, 3.977, 15.986], [-3.178, 3.593, 16.044], [-4.528, 5.947, 15.992], [-5.835, 8.285, 15.979], [0.547, 2.622, 16.011], [-0.806, 4.941, 16.001], [-2.204, 7.361, 15.995], [-4.032, 7.812, 17.931], [2.375, 2.096, 17.919], [1.016, 4.45, 17.948], [-0.348, 6.807, 17.937], [-1.705, 9.16, 17.928], [0.045, 0.753, 17.933], [-1.314, 3.106, 17.938], [-2.676, 5.462, 17.95], [-3.55, 9.659, 19.87], [2.861, 3.936, 19.869], [-3.162, 3.607, 19.873], [-4.528, 5.967, 19.87], [-5.88, 8.317, 19.865], [0.531, 2.592, 19.87], [-0.832, 4.954, 19.872], [-2.196, 7.317, 19.874], [-4.036, 7.812, 21.807], [2.372, 2.094, 21.804], [1.014, 4.449, 21.804], [-0.345, 6.804, 21.803], [-1.703, 9.159, 21.811], [0.045, 0.751, 21.808], [-1.314, 3.105, 21.802], [-2.676, 5.459, 21.801]]}, "structure_relaxed_in_r2scan": {"lattice_angstrom": [[4.659, 2.69, 0.0], [-7.765, 8.069, 0.0], [4.242, -3.811, 38.131]], "species": ["V", "V", "V", "V", "V", "V", "V", "V", "Pt", "Pt", "Pt", "Pt", "Pt", "Pt", "Pt", "Pt", "Al", "Al", "Al", "Al", "Al", "Al", "Al", "N", "N", "N", "N", "N", "N", "N", "Al", "Al", "Al", "Al", "Al", "Al", "Al", "N", "N", "N", "N", "N", "N", "N", "Al", "Al", "Al", "Al", "Al", "Al", "Al", "N", "N", "N", "N", "N", "N", "N", "Al", "Al", "Al", "Al", "Al", "Al", "Al", "N", "N", "N", "N", "N", "N", "N", "Al", "Al", "Al", "Al", "Al", "Al", "Al", "N", "N", "N", "N", "N", "N", "N", "Al", "Al", "Al", "Al", "Al", "Al", "Al", "N", "N", "N", "N", "N", "N", "N", "Al", "Al", "Al", "Al", "Al", "Al", "Al", "N", "N", "N", "N", "N", "N", "N", "Al", "Al", "Al", "Al", "Al", "Al", "Al", "N", "N", "N", "N", "N", "N", "N", "Al", "Al", "Al", "Al", "Al", "Al", "Al", "N", "N", "N", "N", "N", "N", "N", "V", "V", "V", "V", "V", "V", "V", "Pt", "Pt", "Pt", "Pt", "Pt", "Pt", "Pt", "Pt", "V", "V", "V", "V", "V", "V", "V", "V", "Pt", "Pt", "Pt", "Pt", "Pt", "Pt", "Pt", "Pt", "V", "V", "V", "V", "V", "V", "V", "V", "Pt", "Pt", "Pt", "Pt", "Pt", "Pt", "Pt", "Pt"], "cartesian_positions_angstrom": [[-0.024, 5.398, -14.432], [1.326, 3.059, -14.436], [-1.369, 7.737, -14.433], [-5.075, 8.773, -14.426], [-2.722, 10.093, -14.427], [-3.701, 6.414, -14.386], [-0.971, 1.699, -14.389], [-2.338, 4.061, -14.368], [-5.578, 6.907, -12.603], [3.168, 2.519, -12.607], [0.83, 1.193, -12.584], [-3.237, 8.237, -12.582], [-0.52, 3.543, -12.549], [-1.876, 5.892, -12.543], [1.805, 4.876, -12.593], [0.441, 7.236, -12.589], [0.042, 5.404, -10.357], [1.58, 2.695, -10.34], [-1.526, 8.092, -10.343], [-4.664, 8.05, -10.303], [4.646, 2.7, -10.31], [-1.582, 2.68, -10.272], [-3.132, 5.358, -10.27], [0.01, 3.593, -9.708], [-1.543, 6.282, -9.708], [1.561, 0.898, -9.676], [-3.099, 8.971, -9.687], [-4.65, 6.276, -9.631], [3.11, 3.592, -9.639], [-3.099, 3.589, -9.618], [0.002, 3.589, -7.784], [-1.55, 6.277, -7.784], [1.552, 0.899, -7.773], [-3.104, 8.964, -7.778], [-4.66, 6.278, -7.75], [3.107, 3.583, -7.754], [-3.106, 3.585, -7.741], [-4.659, 8.077, -7.169], [-7.76, 8.065, -7.17], [-1.544, 2.691, -7.167], [-3.1, 5.385, -7.166], [-1.556, 8.065, -7.173], [-0.006, 5.376, -7.173], [1.548, 2.691, -7.172], [-4.658, 8.072, -5.273], [-3.103, 5.383, -5.272], [-1.554, 8.066, -5.275], [-1.549, 2.691, -5.272], [-0.003, 5.378, -5.275], [0.002, -0.002, -5.274], [1.55, 2.691, -5.274], [1.553, 0.898, -4.677], [-4.66, 6.277, -4.679], [-3.104, 8.966, -4.676], [-3.106, 3.586, -4.68], [-1.552, 6.276, -4.673], [3.106, 3.585, -4.679], [0.0, 3.588, -4.674], [1.553, 0.897, -2.781], [-4.659, 6.276, -2.781], [-3.106, 8.966, -2.781], [-3.106, 3.586, -2.781], [-1.553, 6.276, -2.781], [3.106, 3.586, -2.781], [0.0, 3.586, -2.781], [-4.659, 8.069, -2.193], [-3.106, 5.38, -2.193], [-1.553, 8.069, -2.193], [-1.553, 2.69, -2.193], [0.0, 5.38, -2.193], [0.0, 0.0, -2.193], [1.553, 2.69, -2.193], [-4.659, 8.069, -0.294], [-3.106, 5.38, -0.294], [-1.553, 8.069, -0.294], [-1.553, 2.69, -0.294], [0.0, 5.38, -0.294], [0.0, 0.0, -0.294], [1.553, 2.69, -0.294], [1.553, 0.897, 0.294], [-4.659, 6.276, 0.294], [-3.106, 8.966, 0.294], [-3.106, 3.586, 0.294], [-1.553, 6.276, 0.294], [3.106, 3.586, 0.294], [0.0, 3.586, 0.294], [1.553, 0.897, 2.193], [-4.659, 6.276, 2.193], [-3.106, 8.966, 2.193], [-3.106, 3.586, 2.193], [-1.553, 6.276, 2.193], [3.106, 3.586, 2.193], [0.0, 3.586, 2.193], [-4.659, 8.069, 2.781], [-3.106, 5.38, 2.781], [-1.553, 8.069, 2.781], [-1.553, 2.69, 2.781], [0.0, 5.38, 2.781], [0.0, 0.0, 2.781], [1.553, 2.69, 2.781], [-4.658, 8.066, 4.673], [-3.105, 5.377, 4.684], [-1.551, 8.064, 4.676], [-1.556, 2.693, 4.676], [-0.002, 5.382, 4.676], [0.0, 0.001, 4.675], [1.552, 2.692, 4.678], [1.557, 0.896, 5.264], [-4.661, 6.272, 5.272], [-3.103, 8.963, 5.261], [-3.111, 3.583, 5.284], [-1.551, 6.273, 5.291], [3.106, 3.592, 5.266], [-0.004, 3.592, 5.272], [-3.104, 8.964, 7.149], [-6.206, 8.96, 7.157], [3.106, 3.596, 7.16], [-4.658, 6.269, 7.166], [-0.005, 3.596, 7.165], [-1.55, 6.271, 7.198], [-3.117, 3.584, 7.184], [1.549, 2.692, 7.729], [-3.108, 10.756, 7.73], [-4.646, 8.061, 7.751], [-1.559, 8.076, 7.778], [-1.554, 2.703, 7.766], [-3.112, 5.376, 7.774], [0.001, 5.37, 7.82], [1.561, 2.671, 9.609], [-0.011, 0.022, 9.622], [-4.626, 8.051, 9.642], [-1.577, 8.106, 9.676], [-1.552, 2.717, 9.663], [-3.12, 5.363, 9.669], [-0.002, 5.346, 9.751], [3.079, 3.607, 10.136], [-6.181, 8.941, 10.124], [-4.671, 6.27, 10.244], [-3.134, 9.006, 10.266], [-1.57, 6.299, 10.232], [-3.108, 3.581, 10.274], [0.029, 3.525, 10.31], [-6.342, 8.731, 12.021], [3.256, 3.69, 12.035], [-2.076, 6.357, 12.088], [-3.36, 9.578, 12.142], [0.256, 2.829, 12.149], [-4.419, 5.99, 12.152], [-3.015, 3.964, 12.182], [2.389, 2.089, 13.991], [-1.678, 9.169, 14.01], [1.035, 4.45, 14.032], [-3.991, 7.792, 13.951], [-0.342, 6.778, 13.952], [-1.332, 3.124, 14.062], [-2.661, 5.43, 14.343], [0.05, 0.759, 14.209], [-3.567, 9.664, 15.975], [2.831, 3.961, 15.964], [-3.192, 3.564, 16.044], [-4.552, 5.944, 15.994], [-5.825, 8.292, 15.95], [0.564, 2.604, 15.992], [-0.778, 4.938, 15.998], [-2.159, 7.364, 15.982], [-4.026, 7.806, 17.902], [2.383, 2.09, 17.907], [1.021, 4.439, 17.943], [-0.346, 6.804, 17.924], [-1.706, 9.161, 17.916], [0.051, 0.747, 17.921], [-1.308, 3.095, 17.917], [-2.669, 5.453, 17.937], [-3.547, 9.654, 19.854], [2.872, 3.933, 19.851], [-3.153, 3.607, 19.855], [-4.514, 5.964, 19.848], [-5.868, 8.321, 19.847], [0.539, 2.586, 19.856], [-0.822, 4.946, 19.861], [-2.187, 7.308, 19.859], [-4.03, 7.808, 21.794], [2.379, 2.09, 21.799], [1.02, 4.444, 21.791], [-0.339, 6.803, 21.793], [-1.697, 9.156, 21.786], [0.054, 0.746, 21.786], [-1.306, 3.098, 21.79], [-2.67, 5.455, 21.787]]}}, {"contact_face": "(101)", "contact_strains_percent": [0.2, -1.3], "area_angstrom2": 25.1, "formula": "Al27N27Pt13V11", "electron_barrier_eV": 2.23, "hole_barrier_eV": 3.37, "interface_energy_J_per_m2": 2.06, "rough_electron_barrier_at_the_opposite_face_eV": 3.19, "k_mesh": [6, 6, 1], "largest_force_eV_per_angstrom": 0.045, "relaxation_settled": true, "thickest_mixed_layer_angstrom": 0.0, "contact_atoms": 24, "contact_atoms_over_3.6_angstrom_from_the_semiconductors": 16, "structure_from_the_learned_potential": {"lattice_angstrom": [[4.659, 2.69, 0.0], [-4.659, 2.69, 0.0], [-0.471, -0.643, 36.182]], "species": ["Pt", "Pt", "V", "V", "V", "Pt", "Pt", "Pt", "Al", "Al", "Al", "N", "N", "N", "Al", "Al", "Al", "N", "N", "N", "Al", "Al", "Al", "N", "N", "N", "Al", "Al", "Al", "N", "N", "N", "Al", "Al", "Al", "N", "N", "N", "Al", "Al", "Al", "N", "N", "N", "Al", "Al", "Al", "N", "N", "N", "Al", "Al", "Al", "N", "N", "N", "Al", "Al", "Al", "N", "N", "N", "V", "V", "Pt", "Pt", "Pt", "Pt", "V", "V", "V", "V", "Pt", "Pt", "V", "V", "Pt", "Pt"], "cartesian_positions_angstrom": [[2.481, 2.069, -15.023], [0.14, 0.708, -15.009], [-2.171, 2.044, -14.92], [0.178, 3.361, -14.88], [3.203, 3.429, -12.896], [-1.427, 3.384, -12.706], [0.92, 4.714, -12.668], [0.904, 2.022, -12.621], [-4.616, 2.672, -10.29], [1.501, 2.687, -10.284], [-1.548, 2.72, -10.265], [3.109, 3.578, -9.766], [-3.104, 3.588, -9.633], [-0.006, 3.597, -9.62], [3.107, 3.582, -7.783], [-3.107, 3.587, -7.734], [-0.002, 3.59, -7.73], [-1.555, 2.675, -7.18], [1.562, 2.696, -7.178], [-0.009, 0.007, -7.174], [-1.552, 2.684, -5.268], [-0.004, 0.003, -5.266], [1.558, 2.692, -5.267], [1.554, 0.896, -4.689], [-1.554, 0.896, -4.679], [-0.0, 3.586, -4.69], [1.553, 0.897, -2.781], [-1.553, 0.897, -2.781], [0.0, 3.586, -2.781], [-1.553, 2.69, -2.193], [0.0, 0.0, -2.193], [1.553, 2.69, -2.193], [-1.553, 2.69, -0.294], [0.0, 0.0, -0.294], [1.553, 2.69, -0.294], [1.553, 0.897, 0.294], [-1.553, 0.897, 0.294], [0.0, 3.586, 0.294], [1.553, 0.897, 2.193], [-1.553, 0.897, 2.193], [0.0, 3.586, 2.193], [-1.553, 2.69, 2.781], [0.0, 0.0, 2.781], [1.553, 2.69, 2.781], [-1.551, 2.689, 4.669], [0.002, -0.0, 4.676], [1.553, 2.691, 4.668], [1.559, 0.9, 5.278], [-1.556, 0.896, 5.283], [-0.001, 3.583, 5.286], [1.567, 0.905, 7.157], [3.098, 3.586, 7.166], [-0.005, 3.58, 7.172], [-4.642, 2.702, 7.745], [-1.559, 2.677, 7.801], [1.544, 2.69, 7.804], [-4.618, 2.709, 9.595], [1.502, 2.728, 9.698], [-1.54, 2.622, 9.697], [-0.061, 3.651, 10.235], [3.138, 3.493, 10.257], [1.596, 0.92, 10.318], [-1.462, 4.493, 11.826], [-3.438, 3.302, 12.25], [-1.295, 1.685, 12.462], [0.838, 3.395, 12.553], [4.375, 2.716, 14.427], [2.01, 1.488, 14.452], [-0.433, 2.774, 14.652], [2.018, 4.175, 14.67], [-1.094, 4.094, 16.79], [-3.415, 2.761, 16.766], [-1.073, 1.378, 16.766], [1.243, 2.747, 16.765], [2.843, 2.651, 18.96], [0.509, 1.316, 18.949], [-1.815, 2.66, 19.026], [0.513, 4.008, 19.035]]}, "structure_relaxed_in_r2scan": {"lattice_angstrom": [[4.659, 2.69, 0.0], [-4.659, 2.69, 0.0], [-0.468, -0.653, 36.232]], "species": ["Pt", "Pt", "V", "V", "V", "Pt", "Pt", "Pt", "Al", "Al", "Al", "N", "N", "N", "Al", "Al", "Al", "N", "N", "N", "Al", "Al", "Al", "N", "N", "N", "Al", "Al", "Al", "N", "N", "N", "Al", "Al", "Al", "N", "N", "N", "Al", "Al", "Al", "N", "N", "N", "Al", "Al", "Al", "N", "N", "N", "Al", "Al", "Al", "N", "N", "N", "Al", "Al", "Al", "N", "N", "N", "V", "V", "Pt", "Pt", "Pt", "Pt", "V", "V", "V", "V", "Pt", "Pt", "V", "V", "Pt", "Pt"], "cartesian_positions_angstrom": [[2.454, 2.123, -15.112], [0.112, 0.775, -15.099], [-2.19, 2.104, -14.963], [0.162, 3.427, -14.859], [3.131, 3.536, -12.981], [-1.476, 3.465, -12.734], [0.855, 4.825, -12.71], [0.87, 2.12, -12.649], [-4.614, 2.671, -10.3], [1.506, 2.669, -10.285], [-1.552, 2.724, -10.29], [3.107, 3.58, -9.766], [-3.101, 3.582, -9.618], [-0.005, 3.59, -9.626], [3.108, 3.581, -7.806], [-3.103, 3.582, -7.743], [-0.001, 3.585, -7.748], [-1.55, 2.672, -7.17], [1.564, 2.694, -7.172], [-0.01, 0.003, -7.169], [-1.551, 2.681, -5.273], [-0.005, 0.001, -5.272], [1.559, 2.691, -5.274], [1.554, 0.894, -4.682], [-1.552, 0.894, -4.67], [0.002, 3.584, -4.682], [1.553, 0.897, -2.781], [-1.553, 0.897, -2.781], [0.0, 3.586, -2.781], [-1.553, 2.69, -2.193], [0.0, 0.0, -2.193], [1.553, 2.69, -2.193], [-1.553, 2.69, -0.294], [0.0, 0.0, -0.294], [1.553, 2.69, -0.294], [1.553, 0.897, 0.294], [-1.553, 0.897, 0.294], [0.0, 3.586, 0.294], [1.553, 0.897, 2.193], [-1.553, 0.897, 2.193], [0.0, 3.586, 2.193], [-1.553, 2.69, 2.781], [0.0, 0.0, 2.781], [1.553, 2.69, 2.781], [-1.55, 2.688, 4.676], [0.001, -0.001, 4.683], [1.553, 2.692, 4.674], [1.56, 0.9, 5.265], [-1.556, 0.896, 5.275], [0.0, 3.583, 5.279], [1.567, 0.905, 7.155], [3.099, 3.585, 7.172], [-0.002, 3.579, 7.181], [-4.64, 2.702, 7.726], [-1.562, 2.681, 7.775], [1.549, 2.685, 7.786], [-4.62, 2.711, 9.596], [1.508, 2.729, 9.702], [-1.54, 2.629, 9.684], [-0.057, 3.647, 10.188], [3.139, 3.51, 10.22], [1.594, 0.916, 10.307], [-1.453, 4.476, 11.835], [-3.447, 3.329, 12.261], [-1.317, 1.656, 12.45], [0.806, 3.368, 12.548], [4.346, 2.719, 14.415], [1.997, 1.458, 14.475], [-0.482, 2.76, 14.645], [2.017, 4.169, 14.647], [-1.104, 4.115, 16.807], [-3.426, 2.774, 16.747], [-1.093, 1.384, 16.756], [1.218, 2.765, 16.757], [2.816, 2.679, 18.972], [0.492, 1.334, 18.918], [-1.844, 2.683, 18.992], [0.491, 4.027, 19.02]]}}, {"contact_face": "(001)", "contact_strains_percent": [3.9, -4.4], "area_angstrom2": 50.1, "formula": "Al54N54Pt28V27", "electron_barrier_eV": 2.12, "hole_barrier_eV": 3.49, "interface_energy_J_per_m2": 1.87, "rough_electron_barrier_at_the_opposite_face_eV": 3.05, "k_mesh": [4, 4, 1], "largest_force_eV_per_angstrom": 0.027, "relaxation_settled": true, "thickest_mixed_layer_angstrom": 0.0, "contact_atoms": 55, "contact_atoms_over_3.6_angstrom_from_the_semiconductors": 42, "structure_from_the_learned_potential": {"lattice_angstrom": [[-3.106, 5.38, 0.0], [-6.212, -5.38, 0.0], [-0.727, 2.531, 38.366]], "species": ["V", "V", "V", "V", "V", "V", "V", "Pt", "Pt", "Pt", "Pt", "Pt", "Pt", "Pt", "Al", "Al", "Al", "Al", "Al", "Al", "N", "N", "N", "N", "N", "N", "Al", "Al", "Al", "Al", "Al", "Al", "N", "N", "N", "N", "N", "N", "Al", "Al", "Al", "Al", "Al", "Al", "N", "N", "N", "N", "N", "N", "Al", "Al", "Al", "Al", "Al", "Al", "N", "N", "N", "N", "N", "N", "Al", "Al", "Al", "Al", "Al", "Al", "N", "N", "N", "N", "N", "N", "Al", "Al", "Al", "Al", "Al", "Al", "N", "N", "N", "N", "N", "N", "Al", "Al", "Al", "Al", "Al", "Al", "N", "N", "N", "N", "N", "N", "Al", "Al", "Al", "Al", "Al", "Al", "N", "N", "N", "N", "N", "N", "Al", "Al", "Al", "Al", "Al", "Al", "N", "N", "N", "N", "N", "N", "V", "V", "V", "V", "V", "V", "Pt", "Pt", "Pt", "Pt", "Pt", "Pt", "Pt", "V", "V", "V", "V", "V", "V", "V", "Pt", "Pt", "Pt", "Pt", "Pt", "Pt", "Pt", "V", "V", "V", "V", "V", "V", "V", "Pt", "Pt", "Pt", "Pt", "Pt", "Pt", "Pt"], "cartesian_positions_angstrom": [[-7.595, -2.614, -14.484], [-6.276, -0.32, -14.484], [-2.711, 0.472, -14.477], [-4.947, 1.978, -14.473], [-4.052, -1.833, -14.455], [-3.613, 4.288, -14.445], [-5.389, -4.153, -14.434], [-4.467, 0.057, -12.603], [-3.146, 2.355, -12.61], [-5.792, -2.238, -12.581], [-6.681, 1.591, -12.584], [-8.019, -0.722, -12.586], [-2.245, -1.471, -12.574], [-0.914, 0.842, -12.563], [-1.564, 2.702, -10.357], [-6.227, 0.006, -10.346], [-3.101, -0.001, -10.304], [-4.655, 2.684, -10.293], [-4.64, -2.701, -10.262], [-9.296, -0.013, -10.259], [-6.218, -1.79, -9.7], [-1.554, 0.905, -9.696], [-4.666, 0.892, -9.682], [-3.103, -1.79, -9.665], [-3.107, 3.58, -9.659], [-7.761, 0.895, -9.649], [-6.216, -1.791, -7.76], [-1.553, 0.903, -7.756], [-4.663, 0.894, -7.753], [-3.106, 3.581, -7.743], [-3.103, -1.79, -7.741], [-7.761, 0.895, -7.735], [-3.104, 0.005, -7.182], [-4.661, -2.686, -7.181], [-7.761, -2.69, -7.178], [-0.004, -0.001, -7.18], [-6.21, -0.004, -7.175], [-4.66, 2.685, -7.176], [-6.21, -0.002, -5.264], [-4.658, 2.688, -5.265], [-4.66, -2.688, -5.267], [-3.105, 0.002, -5.267], [-7.762, -2.69, -5.266], [-0.001, 0.0, -5.266], [-7.765, 0.897, -4.688], [-3.106, -1.793, -4.687], [-6.212, -1.794, -4.683], [-4.659, 0.895, -4.684], [-3.106, 3.586, -4.687], [-1.553, 0.896, -4.685], [-7.765, 0.897, -2.781], [-3.106, -1.793, -2.781], [-6.212, -1.793, -2.781], [-4.659, 0.897, -2.781], [-3.106, 3.586, -2.781], [-1.553, 0.897, -2.781], [-6.212, 0.0, -2.193], [-4.659, 2.69, -2.193], [-4.659, -2.69, -2.193], [-3.106, 0.0, -2.193], [-7.765, -2.69, -2.193], [0.0, 0.0, -2.193], [-6.212, 0.0, -0.294], [-4.659, 2.69, -0.294], [-4.659, -2.69, -0.294], [-3.106, 0.0, -0.294], [-7.765, -2.69, -0.294], [0.0, 0.0, -0.294], [-7.765, 0.897, 0.294], [-3.106, -1.793, 0.294], [-6.212, -1.793, 0.294], [-4.659, 0.897, 0.294], [-3.106, 3.586, 0.294], [-1.553, 0.897, 0.294], [-7.765, 0.897, 2.193], [-3.106, -1.793, 2.193], [-6.212, -1.793, 2.193], [-4.659, 0.897, 2.193], [-3.106, 3.586, 2.193], [-1.553, 0.897, 2.193], [-6.212, 0.0, 2.781], [-4.659, 2.69, 2.781], [-4.659, -2.69, 2.781], [-3.106, 0.0, 2.781], [-7.765, -2.69, 2.781], [0.0, 0.0, 2.781], [-6.211, -0.001, 4.67], [-4.66, 2.69, 4.671], [-4.656, -2.69, 4.668], [-3.107, -0.001, 4.67], [-7.762, -2.689, 4.673], [0.002, 0.0, 4.673], [-7.761, 0.899, 5.288], [-3.109, -1.794, 5.286], [-6.204, -1.793, 5.286], [-4.662, 0.895, 5.281], [-3.108, 3.584, 5.276], [-1.555, 0.895, 5.277], [-3.108, 3.584, 7.158], [-1.555, 0.898, 7.159], [-4.668, 0.893, 7.163], [-3.114, -1.793, 7.17], [-6.195, -1.793, 7.17], [-7.76, 0.899, 7.174], [-7.753, -2.682, 7.754], [0.001, -0.001, 7.76], [-4.67, 2.684, 7.774], [-3.114, 0.003, 7.78], [-6.212, -0.004, 7.807], [-4.65, -2.695, 7.829], [-7.735, -2.665, 9.616], [-3.114, 5.371, 9.63], [-4.686, 2.678, 9.646], [-3.12, 0.03, 9.658], [-6.215, -0.007, 9.697], [-4.633, -2.7, 9.729], [-3.107, 3.549, 10.151], [-1.548, 0.935, 10.155], [-4.678, 0.904, 10.284], [-6.193, -1.808, 10.299], [-7.783, 0.867, 10.3], [-3.084, -1.763, 10.313], [-3.289, 3.731, 12.035], [-1.361, 0.764, 12.046], [-8.078, 0.258, 12.133], [-2.758, -1.185, 12.153], [-4.716, 0.591, 12.213], [-6.16, -1.51, 12.224], [-5.683, -3.521, 14.004], [-5.189, 2.581, 14.018], [-7.898, -1.998, 14.074], [-2.98, 1.058, 14.083], [-4.337, -1.251, 14.163], [-6.536, 0.314, 14.178], [-0.78, -0.467, 14.293], [-3.887, -3.158, 16.036], [-4.761, 0.669, 16.089], [-2.568, -0.846, 16.084], [-8.313, -0.091, 16.084], [-6.119, -1.612, 16.086], [-3.454, 2.948, 16.061], [-1.212, 1.496, 16.059], [-4.331, -1.237, 18.039], [-5.218, 2.604, 18.02], [-2.995, 1.069, 18.028], [-5.658, -3.542, 18.019], [-6.546, 0.3, 18.041], [-0.78, -0.469, 18.038], [-7.88, -2.006, 18.028], [-3.891, -3.161, 19.991], [-4.772, 0.684, 19.99], [-2.561, -0.856, 19.992], [-8.326, -0.085, 19.993], [-6.108, -1.624, 19.99], [-3.446, 2.989, 19.989], [-1.226, 1.451, 19.988], [-4.335, -1.239, 21.957], [-5.218, 2.604, 21.948], [-2.999, 1.067, 21.956], [-5.666, -3.545, 21.955], [-6.548, 0.3, 21.949], [-0.783, -0.47, 21.95], [-7.878, -2.006, 21.952]]}, "structure_relaxed_in_r2scan": {"lattice_angstrom": [[-3.106, 5.38, 0.0], [-6.212, -5.38, 0.0], [-0.665, 2.508, 38.301]], "species": ["V", "V", "V", "V", "V", "V", "V", "Pt", "Pt", "Pt", "Pt", "Pt", "Pt", "Pt", "Al", "Al", "Al", "Al", "Al", "Al", "N", "N", "N", "N", "N", "N", "Al", "Al", "Al", "Al", "Al", "Al", "N", "N", "N", "N", "N", "N", "Al", "Al", "Al", "Al", "Al", "Al", "N", "N", "N", "N", "N", "N", "Al", "Al", "Al", "Al", "Al", "Al", "N", "N", "N", "N", "N", "N", "Al", "Al", "Al", "Al", "Al", "Al", "N", "N", "N", "N", "N", "N", "Al", "Al", "Al", "Al", "Al", "Al", "N", "N", "N", "N", "N", "N", "Al", "Al", "Al", "Al", "Al", "Al", "N", "N", "N", "N", "N", "N", "Al", "Al", "Al", "Al", "Al", "Al", "N", "N", "N", "N", "N", "N", "Al", "Al", "Al", "Al", "Al", "Al", "N", "N", "N", "N", "N", "N", "V", "V", "V", "V", "V", "V", "Pt", "Pt", "Pt", "Pt", "Pt", "Pt", "Pt", "V", "V", "V", "V", "V", "V", "V", "Pt", "Pt", "Pt", "Pt", "Pt", "Pt", "Pt", "V", "V", "V", "V", "V", "V", "V", "Pt", "Pt", "Pt", "Pt", "Pt", "Pt", "Pt"], "cartesian_positions_angstrom": [[-7.618, -2.592, -14.477], [-6.315, -0.279, -14.48], [-2.741, 0.481, -14.463], [-4.996, 2.026, -14.47], [-4.1, -1.833, -14.432], [-3.667, 4.326, -14.421], [-5.442, -4.13, -14.402], [-4.509, 0.08, -12.619], [-3.187, 2.377, -12.63], [-5.839, -2.213, -12.568], [-6.723, 1.609, -12.584], [-8.06, -0.702, -12.587], [-2.298, -1.45, -12.581], [-0.967, 0.862, -12.556], [-1.589, 2.709, -10.351], [-6.243, 0.021, -10.348], [-3.113, -0.007, -10.311], [-4.652, 2.692, -10.313], [-4.637, -2.715, -10.276], [-9.292, -0.015, -10.271], [-6.222, -1.788, -9.71], [-1.559, 0.904, -9.697], [-4.672, 0.897, -9.681], [-3.107, -1.793, -9.656], [-3.118, 3.587, -9.635], [-7.772, 0.895, -9.62], [-6.213, -1.793, -7.786], [-1.55, 0.901, -7.778], [-4.662, 0.892, -7.774], [-3.106, 3.582, -7.751], [-3.1, -1.792, -7.76], [-7.762, 0.894, -7.742], [-3.101, 0.005, -7.177], [-4.66, -2.683, -7.172], [-7.757, -2.69, -7.174], [-0.005, 0.0, -7.165], [-6.206, -0.007, -7.169], [-4.66, 2.683, -7.165], [-6.208, -0.004, -5.272], [-4.659, 2.686, -5.27], [-4.659, -2.687, -5.273], [-3.104, 0.002, -5.276], [-7.76, -2.691, -5.275], [-0.002, -0.0, -5.27], [-7.763, 0.896, -4.681], [-3.105, -1.792, -4.679], [-6.211, -1.795, -4.675], [-4.658, 0.894, -4.677], [-3.105, 3.584, -4.679], [-1.553, 0.897, -4.677], [-7.765, 0.897, -2.781], [-3.106, -1.793, -2.781], [-6.212, -1.793, -2.781], [-4.659, 0.897, -2.781], [-3.106, 3.586, -2.781], [-1.553, 0.897, -2.781], [-6.212, 0.0, -2.193], [-4.659, 2.69, -2.193], [-4.659, -2.69, -2.193], [-3.106, 0.0, -2.193], [-7.765, -2.69, -2.193], [0.0, 0.0, -2.193], [-6.212, 0.0, -0.294], [-4.659, 2.69, -0.294], [-4.659, -2.69, -0.294], [-3.106, 0.0, -0.294], [-7.765, -2.69, -0.294], [0.0, 0.0, -0.294], [-7.765, 0.897, 0.294], [-3.106, -1.793, 0.294], [-6.212, -1.793, 0.294], [-4.659, 0.897, 0.294], [-3.106, 3.586, 0.294], [-1.553, 0.897, 0.294], [-7.765, 0.897, 2.193], [-3.106, -1.793, 2.193], [-6.212, -1.793, 2.193], [-4.659, 0.897, 2.193], [-3.106, 3.586, 2.193], [-1.553, 0.897, 2.193], [-6.212, 0.0, 2.781], [-4.659, 2.69, 2.781], [-4.659, -2.69, 2.781], [-3.106, 0.0, 2.781], [-7.765, -2.69, 2.781], [0.0, 0.0, 2.781], [-6.215, -0.0, 4.677], [-4.664, 2.691, 4.678], [-4.659, -2.69, 4.675], [-3.111, 0.001, 4.678], [-7.765, -2.688, 4.68], [-0.002, 0.001, 4.681], [-7.765, 0.9, 5.277], [-3.112, -1.793, 5.276], [-6.207, -1.793, 5.278], [-4.666, 0.897, 5.27], [-3.11, 3.584, 5.268], [-1.559, 0.897, 5.267], [-3.111, 3.585, 7.164], [-1.56, 0.9, 7.162], [-4.675, 0.896, 7.166], [-3.118, -1.791, 7.174], [-6.197, -1.792, 7.177], [-7.765, 0.9, 7.177], [-7.755, -2.68, 7.739], [-0.005, 0.001, 7.733], [-4.673, 2.687, 7.757], [-3.121, 0.007, 7.752], [-6.219, -0.002, 7.784], [-4.652, -2.694, 7.813], [-7.734, -2.666, 9.624], [-3.122, 5.372, 9.62], [-4.692, 2.687, 9.652], [-3.13, 0.036, 9.648], [-6.229, -0.005, 9.697], [-4.624, -2.71, 9.741], [-3.105, 3.554, 10.133], [-1.555, 0.934, 10.134], [-4.69, 0.914, 10.25], [-6.188, -1.807, 10.274], [-7.797, 0.859, 10.273], [-3.082, -1.746, 10.287], [-3.283, 3.729, 12.017], [-1.379, 0.759, 12.026], [-8.047, 0.211, 12.127], [-2.732, -1.155, 12.142], [-4.73, 0.574, 12.16], [-6.121, -1.483, 12.18], [-5.648, -3.534, 13.998], [-5.183, 2.576, 14.011], [-7.86, -2.014, 14.041], [-2.981, 1.051, 14.071], [-4.323, -1.258, 14.178], [-6.513, 0.306, 14.206], [-0.757, -0.472, 14.255], [-3.868, -3.16, 15.994], [-4.71, 0.649, 16.079], [-2.545, -0.856, 16.053], [-8.294, -0.101, 16.055], [-6.128, -1.605, 16.074], [-3.43, 2.94, 16.011], [-1.188, 1.492, 16.012], [-4.31, -1.246, 18.002], [-5.197, 2.598, 17.978], [-2.971, 1.063, 17.987], [-5.643, -3.548, 17.977], [-6.53, 0.298, 18.005], [-0.763, -0.474, 18.005], [-7.868, -2.011, 17.985], [-3.868, -3.167, 19.95], [-4.745, 0.678, 19.945], [-2.54, -0.859, 19.95], [-8.302, -0.092, 19.948], [-6.094, -1.627, 19.944], [-3.423, 2.984, 19.948], [-1.204, 1.452, 19.947], [-4.316, -1.249, 21.9], [-5.198, 2.597, 21.9], [-2.978, 1.058, 21.904], [-5.646, -3.554, 21.904], [-6.528, 0.294, 21.892], [-0.762, -0.479, 21.894], [-7.856, -2.015, 21.904]]}}, {"contact_face": "(100)", "contact_strains_percent": [0.2, -0.1], "area_angstrom2": 41.8, "formula": "Al45N45Pt20V20", "electron_barrier_eV": 2.37, "hole_barrier_eV": 3.24, "interface_energy_J_per_m2": 2.37, "rough_electron_barrier_at_the_opposite_face_eV": 3.55, "k_mesh": [6, 4, 1], "largest_force_eV_per_angstrom": 0.081, "relaxation_settled": true, "thickest_mixed_layer_angstrom": 0.0, "contact_atoms": 40, "contact_atoms_over_3.6_angstrom_from_the_semiconductors": 27, "structure_from_the_learned_potential": {"lattice_angstrom": [[4.659, 2.69, 0.0], [-6.212, 5.38, 0.0], [-1.244, 0.089, 36.641]], "species": ["Pt", "Pt", "Pt", "Pt", "V", "V", "V", "V", "Pt", "Pt", "Pt", "Pt", "Al", "Al", "Al", "Al", "Al", "N", "N", "N", "N", "N", "Al", "Al", "Al", "Al", "Al", "N", "N", "N", "N", "N", "Al", "Al", "Al", "Al", "Al", "N", "N", "N", "N", "N", "Al", "Al", "Al", "Al", "Al", "N", "N", "N", "N", "N", "Al", "Al", "Al", "Al", "Al", "N", "N", "N", "N", "N", "Al", "Al", "Al", "Al", "Al", "N", "N", "N", "N", "N", "Al", "Al", "Al", "Al", "Al", "N", "N", "N", "N", "N", "Al", "Al", "Al", "Al", "Al", "N", "N", "N", "N", "N", "Al", "Al", "Al", "Al", "Al", "N", "N", "N", "N", "N", "V", "V", "V", "V", "Pt", "Pt", "Pt", "Pt", "V", "V", "V", "V", "Pt", "Pt", "Pt", "Pt", "V", "V", "V", "V", "Pt", "Pt", "Pt", "Pt", "V", "V", "V", "V"], "cartesian_positions_angstrom": [[2.827, 3.01, -15.225], [-3.757, 3.655, -15.225], [-1.434, 5.006, -15.222], [0.5, 1.657, -15.22], [-3.59, 6.042, -13.857], [-1.237, 7.346, -13.857], [0.695, 4.005, -13.858], [-1.636, 2.66, -13.794], [2.816, 2.936, -12.507], [-3.826, 3.694, -12.506], [-1.477, 4.97, -12.484], [0.435, 1.642, -12.479], [-1.527, 2.697, -10.343], [-3.072, 5.323, -10.323], [-0.032, 0.057, -10.32], [-0.029, 5.404, -10.272], [1.558, 2.656, -10.27], [0.006, 3.591, -9.695], [-1.579, 6.326, -9.688], [-4.628, 6.229, -9.691], [-3.08, 3.552, -9.653], [3.09, 3.62, -9.645], [-0.003, 3.586, -7.763], [-1.562, 6.289, -7.763], [-4.653, 6.262, -7.763], [-3.099, 3.579, -7.744], [3.102, 3.596, -7.74], [-0.008, 5.381, -7.187], [1.549, 2.682, -7.186], [-3.102, 5.376, -7.176], [-0.0, 0.005, -7.174], [-1.547, 2.694, -7.162], [-3.105, 5.38, -5.268], [-1.551, 2.691, -5.26], [-0.002, 5.38, -5.273], [0.001, 0.0, -5.267], [1.552, 2.687, -5.272], [1.553, 0.896, -4.684], [-3.108, 3.585, -4.685], [-1.553, 6.276, -4.684], [3.104, 3.584, -4.685], [0.002, 3.587, -4.683], [1.553, 0.897, -2.781], [-3.106, 3.586, -2.781], [-1.553, 6.276, -2.781], [3.106, 3.586, -2.781], [0.0, 3.586, -2.781], [-3.106, 5.38, -2.193], [-1.553, 2.69, -2.193], [0.0, 5.38, -2.193], [0.0, 0.0, -2.193], [1.553, 2.69, -2.193], [-3.106, 5.38, -0.294], [-1.553, 2.69, -0.294], [0.0, 5.38, -0.294], [0.0, 0.0, -0.294], [1.553, 2.69, -0.294], [1.553, 0.897, 0.294], [-3.106, 3.586, 0.294], [-1.553, 6.276, 0.294], [3.106, 3.586, 0.294], [0.0, 3.586, 0.294], [1.553, 0.897, 2.193], [-3.106, 3.586, 2.193], [-1.553, 6.276, 2.193], [3.106, 3.586, 2.193], [0.0, 3.586, 2.193], [-3.106, 5.38, 2.781], [-1.553, 2.69, 2.781], [0.0, 5.38, 2.781], [0.0, 0.0, 2.781], [1.553, 2.69, 2.781], [-3.104, 5.377, 4.669], [-1.552, 2.691, 4.676], [0.002, 5.378, 4.674], [0.002, 0.0, 4.679], [1.552, 2.691, 4.668], [1.562, 0.901, 5.274], [-3.106, 3.585, 5.287], [-1.554, 6.27, 5.276], [3.1, 3.586, 5.275], [0.001, 3.586, 5.286], [3.094, 3.582, 7.159], [-1.559, 6.267, 7.161], [1.571, 0.907, 7.159], [0.002, 3.588, 7.177], [-3.107, 3.585, 7.178], [0.014, 0.008, 7.703], [-1.548, 2.679, 7.775], [-0.008, 5.387, 7.79], [-3.107, 5.368, 7.806], [1.543, 2.691, 7.809], [0.014, 0.017, 9.546], [-1.513, 2.61, 9.646], [-0.05, 5.451, 9.671], [-3.067, 5.354, 9.716], [1.558, 2.726, 9.725], [3.156, 3.514, 10.249], [-1.598, 6.367, 10.251], [-3.066, 3.514, 10.27], [-4.647, 6.273, 10.274], [-0.039, 3.644, 10.281], [-2.442, 7.481, 11.983], [-2.876, 2.82, 12.104], [-0.579, 3.99, 12.126], [-4.907, 6.061, 12.153], [-0.339, 6.406, 13.287], [-2.711, 5.122, 13.286], [1.581, 3.063, 13.288], [-0.75, 1.739, 13.302], [-2.48, 7.453, 14.669], [-2.874, 2.751, 14.766], [-0.544, 4.087, 14.778], [-4.817, 6.106, 14.801], [1.598, 3.077, 16.046], [-0.354, 6.45, 16.048], [-0.736, 1.729, 16.052], [-2.68, 5.108, 16.045], [-2.876, 2.751, 17.384], [-4.814, 6.109, 17.393], [-0.541, 4.087, 17.386], [-2.485, 7.454, 17.398], [1.594, 3.083, 18.734], [-0.35, 6.448, 18.734], [-0.737, 1.738, 18.736], [-2.678, 5.102, 18.733], [-2.876, 2.747, 20.074], [-4.818, 6.111, 20.1], [-0.547, 4.091, 20.09], [-2.486, 7.452, 20.099]]}, "structure_relaxed_in_r2scan": {"lattice_angstrom": [[4.659, 2.69, 0.0], [-6.212, 5.38, 0.0], [-1.276, 0.074, 36.697]], "species": ["Pt", "Pt", "Pt", "Pt", "V", "V", "V", "V", "Pt", "Pt", "Pt", "Pt", "Al", "Al", "Al", "Al", "Al", "N", "N", "N", "N", "N", "Al", "Al", "Al", "Al", "Al", "N", "N", "N", "N", "N", "Al", "Al", "Al", "Al", "Al", "N", "N", "N", "N", "N", "Al", "Al", "Al", "Al", "Al", "N", "N", "N", "N", "N", "Al", "Al", "Al", "Al", "Al", "N", "N", "N", "N", "N", "Al", "Al", "Al", "Al", "Al", "N", "N", "N", "N", "N", "Al", "Al", "Al", "Al", "Al", "N", "N", "N", "N", "N", "Al", "Al", "Al", "Al", "Al", "N", "N", "N", "N", "N", "Al", "Al", "Al", "Al", "Al", "N", "N", "N", "N", "N", "V", "V", "V", "V", "Pt", "Pt", "Pt", "Pt", "V", "V", "V", "V", "Pt", "Pt", "Pt", "Pt", "V", "V", "V", "V", "Pt", "Pt", "Pt", "Pt", "V", "V", "V", "V"], "cartesian_positions_angstrom": [[2.851, 3.058, -15.256], [-3.709, 3.661, -15.258], [-1.396, 5.037, -15.271], [0.536, 1.686, -15.269], [-3.56, 6.086, -13.846], [-1.195, 7.352, -13.84], [0.726, 4.029, -13.777], [-1.606, 2.682, -13.75], [2.873, 2.949, -12.541], [-3.796, 3.753, -12.537], [-1.431, 5.0, -12.526], [0.488, 1.664, -12.524], [-1.522, 2.706, -10.325], [-3.071, 5.327, -10.315], [-0.022, 0.057, -10.318], [-0.035, 5.401, -10.282], [1.553, 2.65, -10.28], [0.014, 3.596, -9.677], [-1.576, 6.329, -9.672], [-4.624, 6.232, -9.669], [-3.084, 3.55, -9.648], [3.089, 3.62, -9.648], [-0.001, 3.586, -7.773], [-1.563, 6.288, -7.772], [-4.653, 6.262, -7.77], [-3.102, 3.576, -7.755], [3.1, 3.593, -7.755], [-0.008, 5.381, -7.175], [1.55, 2.682, -7.175], [-3.102, 5.373, -7.167], [-0.003, 0.006, -7.166], [-1.549, 2.692, -7.159], [-3.106, 5.378, -5.272], [-1.552, 2.69, -5.268], [-0.004, 5.379, -5.276], [-0.001, 0.001, -5.272], [1.55, 2.687, -5.276], [1.553, 0.895, -4.676], [-3.108, 3.584, -4.677], [-1.554, 6.276, -4.676], [3.103, 3.585, -4.677], [0.001, 3.587, -4.676], [1.553, 0.897, -2.781], [-3.106, 3.586, -2.781], [-1.553, 6.276, -2.781], [3.106, 3.586, -2.781], [0.0, 3.586, -2.781], [-3.106, 5.38, -2.193], [-1.553, 2.69, -2.193], [0.0, 5.38, -2.193], [0.0, 0.0, -2.193], [1.553, 2.69, -2.193], [-3.106, 5.38, -0.294], [-1.553, 2.69, -0.294], [0.0, 5.38, -0.294], [0.0, 0.0, -0.294], [1.553, 2.69, -0.294], [1.553, 0.897, 0.294], [-3.106, 3.586, 0.294], [-1.553, 6.276, 0.294], [3.106, 3.586, 0.294], [0.0, 3.586, 0.294], [1.553, 0.897, 2.193], [-3.106, 3.586, 2.193], [-1.553, 6.276, 2.193], [3.106, 3.586, 2.193], [0.0, 3.586, 2.193], [-3.106, 5.38, 2.781], [-1.553, 2.69, 2.781], [0.0, 5.38, 2.781], [0.0, 0.0, 2.781], [1.553, 2.69, 2.781], [-3.104, 5.377, 4.672], [-1.554, 2.689, 4.679], [0.0, 5.377, 4.678], [0.002, -0.001, 4.685], [1.553, 2.691, 4.672], [1.563, 0.901, 5.268], [-3.107, 3.586, 5.28], [-1.554, 6.269, 5.273], [3.1, 3.586, 5.273], [0.001, 3.585, 5.28], [3.095, 3.58, 7.168], [-1.56, 6.266, 7.169], [1.574, 0.906, 7.161], [0.002, 3.584, 7.179], [-3.107, 3.584, 7.179], [0.018, 0.008, 7.691], [-1.549, 2.68, 7.765], [-0.006, 5.384, 7.774], [-3.109, 5.366, 7.797], [1.542, 2.688, 7.799], [0.016, 0.013, 9.547], [-1.516, 2.6, 9.65], [-0.059, 5.452, 9.666], [-3.072, 5.354, 9.728], [1.557, 2.721, 9.733], [3.156, 3.507, 10.218], [-1.601, 6.365, 10.223], [-3.072, 3.501, 10.257], [-4.653, 6.27, 10.271], [-0.05, 3.646, 10.262], [-2.469, 7.484, 11.97], [-2.934, 2.875, 12.091], [-0.484, 4.005, 12.11], [-4.931, 6.066, 12.16], [-0.354, 6.427, 13.35], [-2.705, 5.123, 13.331], [1.579, 3.08, 13.338], [-0.77, 1.769, 13.353], [-2.488, 7.469, 14.648], [-2.893, 2.75, 14.785], [-0.562, 4.101, 14.794], [-4.812, 6.128, 14.789], [1.588, 3.091, 16.087], [-0.366, 6.468, 16.092], [-0.744, 1.74, 16.089], [-2.688, 5.116, 16.08], [-2.878, 2.764, 17.405], [-4.818, 6.125, 17.408], [-0.548, 4.103, 17.401], [-2.494, 7.466, 17.423], [1.592, 3.092, 18.778], [-0.357, 6.465, 18.778], [-0.741, 1.749, 18.767], [-2.684, 5.116, 18.764], [-2.865, 2.769, 20.114], [-4.816, 6.128, 20.163], [-0.551, 4.101, 20.116], [-2.484, 7.464, 20.15]]}}], "notes_on_the_results": {"notes": ["the search could add or remove atoms at the chemical potentials given, as if from a reservoir, and the interface energy includes what that gained; had the two crystals been their only source, with pure elements left over, the same cells would give 2.21 J/m², or less if those elements reacted in turn"]}, "run_times": ["structure search with the learned potential PET-MAD, 6 runs (78 to 189 atoms): 415 to 1,151 s each on 16 vCPUs (AMD EPYC).", "r²SCAN relaxation in our DFT code, 4 runs (78 to 189 atoms): 165 to 723 s each on 16 vCPUs (AMD EPYC, Intel Xeon).", "r²SCAN single point in our DFT code (189 atoms): 4,685 s on 16 vCPUs (Intel Xeon).", "r²SCAN single point in our DFT code, 3 runs (78 to 163 atoms): 108 to 258 s each on 16 vCPUs (AMD EPYC, Intel Xeon)."]}